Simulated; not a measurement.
{"formula": "TaFeSi2", "space_group": "Immm", "property": "magnetic ground state among collinear orders", "method": {"name": "r²SCAN", "program": "dft", "known_error": "On metals of V to Ni other than oxides and halides in our tests, it told rightly whether a magnet has a net moment or is an antiferromagnet in 82 of 96, made strong magnets' net moments 14% too large on average, and gave moments to 13 of 22 that have no magnetic order. Its competing phases and elements may have used any of our builds. Put on one zero, their energies agreed within 0.13 meV per atom in nine of ten, but about one magnetic run in fifty ended in another state."}, "notes": ["The moments are spins alone, and a site's is that within a sphere whose radius is about 0.4 of its atom's shortest bond.", "A label such as Fe2 counts that element's sites, in the structure's order.", "The values with spin–orbit coupling rest on a further run, with no atom moved and the spins started along c. All the others leave it out.", "r²SCAN puts the magnetic metals Cr, Fe and Co too low in energy beside many of their compounds, so one that has been made can seem unstable, most of all where that element is among its competing phases.", "Plain r²SCAN's moments in the antiferromagnetic metals that we tested were about right where the measured ones are large, but 1 to 2 μB too high where those are about 2 μB or less. Plain r²SCAN also gives moments, small or large, to many metals that have no magnetic order."], "caution": "Some of these results are doubtful; see the notes after them.", "structure": {"cell": {"a": 5.032, "b": 7.529, "c": 16.38}, "sites": [["Ta", "4i", 0, 0, 0.1414], ["Ta", "8l", 0, 0.2616, 0.4063], ["Fe", "4g", 0, 0.2508, 0], ["Fe", "8k", 0.25, 0.25, 0.25], ["Si", "4e", 0.2595, 0, 0], ["Si", "4f", 0.2595, 0.5, 0], ["Si", "4i", 0, 0, 0.2995], ["Si", "4j", 0.5, 0, 0.2131], ["Si", "8l", 0, 0.3461, 0.1365]], "relaxed_in": "r²SCAN", "starting_structure": "a calculated one from the Open Quantum Materials Database"}, "values": {"magnetic_order": "antiferromagnetic", "kind_of_order_is_decided_in_this_method": true, "net_moment_μB_per_formula_unit": 0.0, "site_moments_μB": {"Fe2": [1.18, -1.18]}, "with_spin_orbit": {"sizes_of_spin_moments_μB": {"Fe": {"from": 0.0, "to": 1.18}}}, "without_it_on_the_same_k_points": {"sizes_of_spin_moments_μB": {"Fe": {"from": 0.0, "to": 1.18}}}, "list_of_orders": [{"order": "spins opposed in all of the Fe2–Fe2 pairs at 2.51 Å, all at 3.76 Å and all at 8.17 Å", "energy_meV_per_magnetic_atom": -27}, {"order": "the ground state's order (spins opposed in all of the Fe2–Fe2 pairs at 2.51 Å, all at 3.76 Å and none at 8.17 Å)", "energy_meV_per_magnetic_atom": -26}, {"order": "spins opposed in all of the Fe2–Fe2 pairs at 3.76 Å (0.7 μB on only half of the Fe)", "energy_meV_per_magnetic_atom": -1.3}, {"order": "spins opposed in half of the Fe2–Fe2 pairs at 2.51 Å, half at 3.76 Å and half at 8.17 Å (0.4 μB on Fe)", "energy_meV_per_magnetic_atom": -0.5}, {"order": "parallel spins (0.2 μB on Fe)", "energy_meV_per_magnetic_atom": 0}]}, "ground_state": {"method": "r²SCAN", "program": "dft", "energy_above_hull_meV_per_atom": 25}, "notes_on_the_results": {"notes": ["By their coarse meshes of k-points, the list's energies can be several meV off.", "Spins are opposed in all of the Fe2–Fe2 pairs at 2.52 Å. The spins form alternating (110) layers, 2.1 Å apart.", "No state is clearly lower than this one, of those found from 22 collinear starts. The list's distances and energies, per magnetic atom, are from rougher runs with fewer k-points, on the structure relaxed from parallel spins. With the two compared states relaxed and with the full k-points, this state lies 33 meV per magnetic atom below parallel spins. The list leaves out further states, from −0.3 up. The atoms that count as magnetic here are 2/3 of the Fe."]}}